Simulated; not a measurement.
{"formula": "YbAl2", "space_group": "Fd-3m", "property": "relaxed structure and ground state", "method": {"name": "r²SCAN+D3", "program": "dft", "in_general": "The crystal is relaxed with density functional theory in a plane-wave PAW code, using r²SCAN+D3, with spin. That is r²SCAN, a meta-GGA functional, with the D3(BJ) correction for dispersion forces. DFT starts from a learned potential's guess (PET-MAD or PET-OMat) where that lies near the starting structure, and from the starting structure too where the guess goes far. A few collinear magnetic orders are tried wherever a moment survives, and the relaxation keeps the starting symmetry unless such an order lowers it. All this is at 0 K, for perfectly ordered crystals, without zero-point energy, spin–orbit coupling or a Hubbard U. D3 adds an attraction between pairs of atoms, whose strength goes by their elements and their numbers of neighbours. It is used with Becke–Johnson damping and without its three-body term. D4 has one, but its pair terms differ too, since they depend on charges and have other fitted numbers. In the binding between layers, chains or molecules, that difference outweighed the triples in about half of 38 crystals that we compared. For some elements the pairs' strength can change abruptly with the number of neighbours, which put steps of up to 75 meV per atom in the energies of their measured crystals as we scaled the cells. Such steps turned up with Cr, Mn, Fe, Co, Ni, Ge, Mo, Tc, Ru, Pd, In, Sn, W, Re, Tl and Pb, though seldom with some of them.", "caveats": ["r²SCAN binds trivalent Yb too weakly, by about 0.6 eV for each Yb atom beyond its usual error, and divalent YbCl₂ by 0.4, in our tests against measurement. It also puts Yb's filled 4f levels too high, which narrows the gap of a compound of divalent Yb or closes it."]}, "notes": ["r²SCAN binds trivalent Yb too weakly, by about 0.6 eV for each Yb atom beyond its usual error, and divalent YbCl₂ by 0.4, in our tests against measurement. It also puts Yb's filled 4f levels too high, which narrows the gap of a compound of divalent Yb or closes it."], "structure": {"origin_choice": 2, "cell": {"a": 7.775}, "sites": [["Yb", "8a", 0.125, 0.125, 0.125], ["Al", "16d", 0.5, 0.5, 0.5]], "relaxed_in": "r²SCAN+D3", "starting_structure": "a calculated one from the Materials Project", "before_relaxation": {"space_group": "Fd-3m", "origin_choice": 2, "cell": {"a": 7.973}, "sites": [["Yb", "8a", 0.125, 0.125, 0.125], ["Al", "16d", 0.5, 0.5, 0.5]]}}, "values": {"volume_Å3_per_atom": 19.58, "density_g_per_cm3": 6.42, "formation_energy_eV_per_atom": -0.504, "band_gap_eV": 0.0, "magnetic_order": "none"}, "notes_on_the_results": {"notes": ["Relaxed YbAl₂: space group Fd-3m, 6 atoms in the primitive cell, 19.58 Å³ per atom, 6.42 g/cm³", "Neighbours: Yb has 12 Al at 3.22 Å and 4 Yb at 3.37 Å. Al has 6 Al at 2.75 Å and 6 Yb at 3.22 Å [icosahedron].", "Formation energy: −0.504 eV per atom, from fcc Yb (space group Fm-3m) and fcc Al (space group Fm-3m).", "Magnetism: no moments. No lower state came from starting with parallel or opposed spins.", "Band gap (r²SCAN+D3): none, so it is a metal. The density of states at the Fermi level, averaged over about 0.1 eV, is 0.82 per eV per atom."]}, "run_times": {"this_calculation": ["r²SCAN+D3 single point, 9 runs (6 atoms): from 4 s (7×7×7 k-mesh, light settings) to 43 s (7×7×7 k-mesh, spin-polarised, light settings) on 4 vCPUs, summing to 2.4 min.", "r²SCAN+D3 single point, 3 runs (12 atoms, spin-polarised, light settings): from 18 s (216 k-points) to 20 s (256 k-points) on 16 vCPUs, summing to 58 s.", "r²SCAN+D3 relaxation (6 atoms, 7×7×7 k-mesh, 5 steps): 44 s on 4 vCPUs (Intel Xeon).", "r²SCAN+D3 single point with band energies (6 atoms, 7×7×7 k-mesh, bands at 72 k-points): 13 s on 4 vCPUs (Intel Xeon).", "s-dftd3, D3 dispersion energies at several volumes (6 atoms): 2 s on 4 vCPUs (AMD EPYC).", "Together these used 29 vCPU-minutes."]}}